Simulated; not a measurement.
{"formula": "V(SO4)2", "space_group": "P1", "property": "electric field gradients and quadrupole couplings", "method": {"name": "r²SCAN+U (U = 1 eV on V)", "program": "dft", "known_error": "In our tests on 74 crystals, none a known magnet or with a U, 83 quadrupole couplings lay typically 10% from the measured ones, but small ones can be far off, and in four salts with nearly degenerate d orbitals Fe's Mössbauer splittings were mostly 1.6 to 3 times too large."}, "notes": ["The gradients are for atoms at rest. Vzz is the tensor's principal value of largest size. A coupling is the size of eQVzz/h, for the isotope's tabulated quadrupole moment Q (Stone, IAEA, INDC(NDS)-0833, 2021). A site's number counts its element's sites in the structure's order.", "The gradients are those of the magnetic state, whose order, uneven filling of the orbitals or slight distortion can give a site a gradient or an asymmetry that the structure's symmetry forbids. Where it makes a site's atoms differ, the largest is given. An NQR line leaves out the hyperfine field of that order, which would split it.", "The remaining notes are on the crystal's structure and ground state.", "r²SCAN+U can choose the wrong magnetic order, or give one to a crystal that really has none.", "A U can give moments to a compound with one d electron that really has none, as it does the metal SrVO₃, and VO₂, whose ions really pair.", "With a U, an order of the d orbitals can distort a crystal far more than it really does."], "caution": "The crystal's structure or ground state is in some doubt; see the notes after the results.", "structure": {"cell": {"a": 8.059, "b": 8.117, "c": 8.723, "alpha": 63.12, "beta": 62.57, "gamma": 60.45}, "sites": [["V", "1a", 0, 0, 0], ["V", "1a", 0.1971, 0.2179, 0.3953], ["V", "1a", 0.5061, 0.5152, 0.4827], ["S", "1a", 0.108, 0.8209, 0.6798], ["S", "1a", 0.3127, 0.6162, 0.186], ["S", "1a", 0.4012, 0.121, 0.686], ["S", "1a", 0.5992, 0.9053, 0.177], ["S", "1a", 0.8084, 0.4125, 0.6849], ["S", "1a", 0.8827, 0.3309, 0.1823], ["O", "1a", 0.0044, 0.3986, 0.5365], ["O", "1a", 0.0219, 0.3158, 0.2617], ["O", "1a", 0.0606, 0.0253, 0.5564], ["O", "1a", 0.0702, 0.8485, 0.8599], ["O", "1a", 0.1063, 0.7553, 0.1758], ["O", "1a", 0.2498, 0.0648, 0.858], ["O", "1a", 0.3196, 0.4112, 0.2318], ["O", "1a", 0.3213, 0.631, 0.3492], ["O", "1a", 0.3296, 0.7113, 0.6208], ["O", "1a", 0.3533, 0.108, 0.5409], ["O", "1a", 0.3553, 0.3364, 0.648], ["O", "1a", 0.3916, 0.0272, 0.2631], ["O", "1a", 0.4684, 0.6554, 0.0272], ["O", "1a", 0.6031, 0.0012, 0.6755], ["O", "1a", 0.6211, 0.9084, 0.0054], ["O", "1a", 0.6388, 0.699, 0.3101], ["O", "1a", 0.6802, 0.38, 0.6224], ["O", "1a", 0.6858, 0.339, 0.3286], ["O", "1a", 0.7121, 0.5986, 0.7162], ["O", "1a", 0.7426, 0.975, 0.1716], ["O", "1a", 0.8455, 0.2386, 0.8454], ["O", "1a", 0.8728, 0.49, 0.0226], ["O", "1a", 0.9626, 0.1341, 0.1516], ["O", "1a", 0.9904, 0.7234, 0.7039]], "relaxed_in": "r²SCAN+U (U = 1 eV on V)", "starting_structure": "a calculated one from the Materials Project"}, "values": {"sites": {"V1": {"Vzz_1e21_V_per_m2": 6.16, "asymmetry": 0.28, "Vzz_axis": "at 17° to its shortest bond (to O)", "isotope": "51V", "quadrupole_coupling_size_MHz": 7.75, "highest_NQR_line_MHz": 1.65}, "V2": {"Vzz_1e21_V_per_m2": 7.71, "asymmetry": 0.13, "Vzz_axis": "at 19° to its shortest bond (to O)", "isotope": "51V", "quadrupole_coupling_size_MHz": 9.7, "highest_NQR_line_MHz": 2.07}, "V3": {"Vzz_1e21_V_per_m2": 7.77, "asymmetry": 0.49, "Vzz_axis": "at 29° to its shortest bond (to O)", "isotope": "51V", "quadrupole_coupling_size_MHz": 9.77, "highest_NQR_line_MHz": 2.04}, "S1": {"Vzz_1e21_V_per_m2": -6.16, "asymmetry": 0.6, "isotope": "33S", "quadrupole_coupling_size_MHz": 10.3, "highest_NQR_line_MHz": 5.47}, "S2": {"Vzz_1e21_V_per_m2": -5.17, "asymmetry": 0.36, "isotope": "33S", "quadrupole_coupling_size_MHz": 8.68, "highest_NQR_line_MHz": 4.43}, "S3": {"Vzz_1e21_V_per_m2": -6.01, "asymmetry": 0.73, "isotope": "33S", "quadrupole_coupling_size_MHz": 10.1, "highest_NQR_line_MHz": 5.47}, "S4": {"Vzz_1e21_V_per_m2": -5.13, "asymmetry": 0.28, "isotope": "33S", "quadrupole_coupling_size_MHz": 8.61, "highest_NQR_line_MHz": 4.36}, "S5": {"Vzz_1e21_V_per_m2": -6.17, "asymmetry": 0.29, "isotope": "33S", "quadrupole_coupling_size_MHz": 10.4, "highest_NQR_line_MHz": 5.25}, "S6": {"Vzz_1e21_V_per_m2": -5.45, "asymmetry": 0.37, "isotope": "33S", "quadrupole_coupling_size_MHz": 9.15, "highest_NQR_line_MHz": 4.68}, "O1": {"Vzz_1e21_V_per_m2": 14.0, "asymmetry": 0.08, "isotope": "17O", "quadrupole_coupling_size_MHz": 8.65, "highest_NQR_line_MHz": 2.59}, "O2": {"Vzz_1e21_V_per_m2": 14.3, "asymmetry": 0.02, "isotope": "17O", "quadrupole_coupling_size_MHz": 8.87, "highest_NQR_line_MHz": 2.66}, "O3": {"Vzz_1e21_V_per_m2": 14.1, "asymmetry": 0.14, "isotope": "17O", "quadrupole_coupling_size_MHz": 8.74, "highest_NQR_line_MHz": 2.61}, "O4": {"Vzz_1e21_V_per_m2": 13.6, "asymmetry": 0.15, "isotope": "17O", "quadrupole_coupling_size_MHz": 8.44, "highest_NQR_line_MHz": 2.52}, "O5": {"Vzz_1e21_V_per_m2": 13.8, "asymmetry": 0.11, "isotope": "17O", "quadrupole_coupling_size_MHz": 8.57, "highest_NQR_line_MHz": 2.56}, "O6": {"Vzz_1e21_V_per_m2": 15.1, "asymmetry": 0.12, "isotope": "17O", "quadrupole_coupling_size_MHz": 9.36, "highest_NQR_line_MHz": 2.8}, "O7": {"Vzz_1e21_V_per_m2": 14.4, "asymmetry": 0.06, "isotope": "17O", "quadrupole_coupling_size_MHz": 8.9, "highest_NQR_line_MHz": 2.67}, "O8": {"Vzz_1e21_V_per_m2": 14.1, "asymmetry": 0.18, "isotope": "17O", "quadrupole_coupling_size_MHz": 8.72, "highest_NQR_line_MHz": 2.6}, "O9": {"Vzz_1e21_V_per_m2": 14.1, "asymmetry": 0.27, "isotope": "17O", "quadrupole_coupling_size_MHz": 8.7, "highest_NQR_line_MHz": 2.57}, "O10": {"Vzz_1e21_V_per_m2": 13.8, "asymmetry": 0.03, "isotope": "17O", "quadrupole_coupling_size_MHz": 8.51, "highest_NQR_line_MHz": 2.55}, "O11": {"Vzz_1e21_V_per_m2": 14.0, "asymmetry": 0.14, "isotope": "17O", "quadrupole_coupling_size_MHz": 8.69, "highest_NQR_line_MHz": 2.6}, "O12": {"Vzz_1e21_V_per_m2": 14.5, "asymmetry": 0.12, "isotope": "17O", "quadrupole_coupling_size_MHz": 9.01, "highest_NQR_line_MHz": 2.69}, "O13": {"Vzz_1e21_V_per_m2": 10.9, "asymmetry": 0.06, "isotope": "17O", "quadrupole_coupling_size_MHz": 6.76, "highest_NQR_line_MHz": 2.03}, "O14": {"Vzz_1e21_V_per_m2": 11.2, "asymmetry": 0.13, "isotope": "17O", "quadrupole_coupling_size_MHz": 6.95, "highest_NQR_line_MHz": 2.08}, "O15": {"Vzz_1e21_V_per_m2": 11.2, "asymmetry": 0.04, "isotope": "17O", "quadrupole_coupling_size_MHz": 6.92, "highest_NQR_line_MHz": 2.07}, "O16": {"Vzz_1e21_V_per_m2": 14.4, "asymmetry": 0.29, "isotope": "17O", "quadrupole_coupling_size_MHz": 8.93, "highest_NQR_line_MHz": 2.64}, "O17": {"Vzz_1e21_V_per_m2": 14.1, "asymmetry": 0.09, "isotope": "17O", "quadrupole_coupling_size_MHz": 8.7, "highest_NQR_line_MHz": 2.61}, "O18": {"Vzz_1e21_V_per_m2": 14.1, "asymmetry": 0.17, "isotope": "17O", "quadrupole_coupling_size_MHz": 8.71, "highest_NQR_line_MHz": 2.6}, "O19": {"Vzz_1e21_V_per_m2": 11.1, "asymmetry": 0.04, "isotope": "17O", "quadrupole_coupling_size_MHz": 6.87, "highest_NQR_line_MHz": 2.06}, "O20": {"Vzz_1e21_V_per_m2": 14.2, "asymmetry": 0.34, "isotope": "17O", "quadrupole_coupling_size_MHz": 8.8, "highest_NQR_line_MHz": 2.58}, "O21": {"Vzz_1e21_V_per_m2": 15.0, "asymmetry": 0.1, "isotope": "17O", "quadrupole_coupling_size_MHz": 9.29, "highest_NQR_line_MHz": 2.78}, "O22": {"Vzz_1e21_V_per_m2": 10.9, "asymmetry": 0.03, "isotope": "17O", "quadrupole_coupling_size_MHz": 6.74, "highest_NQR_line_MHz": 2.02}, "O23": {"Vzz_1e21_V_per_m2": 14.0, "asymmetry": 0.19, "isotope": "17O", "quadrupole_coupling_size_MHz": 8.69, "highest_NQR_line_MHz": 2.59}, "O24": {"Vzz_1e21_V_per_m2": 11.1, "asymmetry": 0.22, "isotope": "17O", "quadrupole_coupling_size_MHz": 6.88, "highest_NQR_line_MHz": 2.04}}}, "ground_state": {"method": "r²SCAN+U", "program": "dft", "energy_above_hull_meV_per_atom": 27, "magnetic_order": "ferromagnetic"}, "notes_on_the_results": {"notes": ["By Löwdin's projections, V1's d orbitals hold 3.04 electrons, and dxy + dx²−y² − (dxz + dyz)/2 − dz² is +0.55, with z along the axis of Vzz; V2's d orbitals hold 3.07 electrons, and dxy + dx²−y² − (dxz + dyz)/2 − dz² is +0.57, with z along the axis of Vzz; V3's d orbitals hold 3.05 electrons, and dxy + dx²−y² − (dxz + dyz)/2 − dz² is +0.56, with z along the axis of Vzz. These counts move charge from anions to cations, so they compare only between sites with like neighbours, and to about 0.03 electron. A positive imbalance makes Vzz more positive, but uneven p orbitals, which aren't counted, often outweigh it.", "The remaining notes are on the crystal's structure and ground state.", "The crystal's relaxation began in space group R3 with 33 atoms in the primitive cell, and didn't keep that symmetry.", "The crystal lies 27 meV per atom above another structure of this formula, one from the Materials Project in space group Pbca.", "The electrons with a U may settle in several states, and this is the lowest that a search found in this cell."]}, "run_times": {"this_property": ["r²SCAN+U single point with electric field gradients (33 atoms, 144 k-points, spin-polarised): 2.2 min on 16 vCPUs (AMD EPYC).", "r²SCAN+U single point (33 atoms, 144 k-points, spin-polarised): 3.1 min on 16 vCPUs (AMD EPYC).", "Together these used 85 vCPU-minutes."]}}